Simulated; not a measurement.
{"formula": "BaAg2Au4", "space_group": "I4/mmm", "property": "optical response and colour of a metal", "method": {"name": "r²SCAN", "program": "dft", "known_error": "In our tests on 21 metals, its reflectance near 633 nm missed the measured one by 4 percentage points in the median, but by 19 to 28 in copper, TiN and AuAl₂, and in an earlier test by 38 in VN."}, "notes": ["The spectrum is that of independent particles, without local fields or spin–orbit coupling. The free electrons' damping isn't calculated, but taken as 0.1 eV. The transitions between bands are smeared by 0.1 eV, and their lifetimes, which would smooth peaks and dips, are left out.", "A reflectance is a flat surface's at normal incidence, and the colour is that of its mirror reflection in daylight. They and ε are means over polarisations. The film is free-standing and has that mean ε, and the sunlight is AM1.5G. The sphere is far smaller than the wavelength, and a value for a range is a mean over photon energy.", "r²SCAN puts the filled d bands of Ag and Au too high, so any transitions from them begin too low, in a true metal by some tenths of an eV.", "The lowest plasmon is taken as the first energy at which ε₁ rises through zero with an ε₂ under 2, or under 5 if that zero is sharp."], "values": {"unscreened_plasma_energy_of_free_electrons_eV": 4.79, "least_unscreened_plasma_energy_over_polarisations_eV": 3.83, "polarisation_of_plasmon_and_onset": "across c", "lowest_plasmon_eV": null, "interband_onset_eV": null, "reflectance_percent": {"450 nm": 52, "550 nm": 62, "633 nm": 62, "650 nm": 63}, "permittivity_at_633_nm": {"ε1": -7.3, "ε2": 17}, "interband_ε2": {"0.5 eV": 23, "0.75 eV": 14, "1 eV": 14, "1.25 eV": 20, "1.5 eV": 30, "2 eV": 17, "3 eV": 6.4, "5 eV": 4.7}, "plasmonic_quality_−ε1/ε2_at_633_nm": 0.42, "colour_CIELAB": {"L*": 82, "a*": -4, "b*": 8, "C*": 9}, "sunlight_absorbed_by_an_opaque_piece_percent": 40, "daylight_through_a_10_nm_film_percent": 29, "width_of_hyperbolic_range_eV": 0.0, "absorption_of_a_small_sphere_in_water_um2_per_um3": {"400 to 700 nm": 26, "700 to 1350 nm": 5.5}, "mean_interband_ε2_from_800_to_2500_nm": 19}, "structure": {"cell": {"a": 7.351, "c": 5.502}, "sites": [["Ba", "2a", 0, 0, 0], ["Ag", "4d", 0, 0.5, 0.25], ["Au", "8h", 0.3059, 0.3059, 0]], "relaxed_in": "r²SCAN", "starting_structure": "a calculated one from the Alexandria database"}, "ground_state": {"method": "r²SCAN", "program": "dft", "energy_above_hull_meV_per_atom": 34, "magnetic_order": "none"}, "notes_on_the_results": {"notes": ["The free electrons' plasma energy is 4.79 eV (5.2 across c and 3.8 along c). The plasmon is given for light polarised across c, where the crystal conducts best. That polarisation's ε₁ first rises through zero at 1.25 eV, but with an ε₂ of 16 that is too damped to count as a plasmon. That polarisation has no plasmon up to 21 eV.", "Up to 8 eV, the mean ε₂ of the transitions between bands has a local peak of 31 at 1.5 eV. For light polarised across c, the ε₂ of the transitions between bands is already over 1 at 0.3 eV, the lowest energy that is looked at, so no onset is given.", "At 633 nm, depending on the polarisation, it reflects 64% across c and 58% along c, a contrast of 7 points by the unrounded values.", "Between 0.5 and 5 eV, a small sphere of it in water absorbs with its most prominent peak at 2.96 eV, where its cross-section for each volume is 48 μm² per μm³ and ε is −1.9 + 5.5i for the polarisation that absorbs most. By 5 eV that cross-section has risen further, to 85. The sphere's plasmon needs ε₁ near −3.5 and a small ε₂.", "From 3.19 eV to 4.10 eV, ε₁ is negative for one polarisation and positive for another, and that is the widest of several such stretches. But to count as hyperbolic it has to be larger in size than ε₂ in both, and no such range is 0.05 eV wide. Within that stretch it comes nearest at 3.48 eV, where ε is 1.3 + 6.9i across c and −1.5 + 7.9i along c."]}, "run_times": {"this_property": ["r²SCAN single point with independent-particle optics (7 atoms, 8×8×8 k-mesh, 111 bands, k·p interpolation between the k-points): 1.7 min on 4 vCPUs (Intel Xeon)."]}}